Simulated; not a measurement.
{"formula": "LiAg3Mn2O6", "space_group": "C2/m", "property": "altermagnetism and spin splitting", "method": {"name": "r²SCAN+U (U = 1.7 eV on Mn)", "program": "dft", "known_error": "Its classing of a given order agreed with a second analysis for all 137 antiferromagnets in our tests, so it is as sure as the calculated order and structure."}, "notes": ["The remaining notes are on the crystal's structure and ground state.", "In our tests on oxides, the gap in r²SCAN with a U missed measured ones by 0.5 eV on average, and was about as often too wide as too narrow.", "r²SCAN+U can choose the wrong magnetic order, or give one to a crystal that really has none."], "structure": {"cell": {"a": 5.062, "b": 8.758, "c": 6.388, "beta": 105.38}, "sites": [["Li", "2a", 0, 0, 0], ["Ag", "2d", 0, 0.5, 0.5], ["Ag", "4h", 0, 0.1688, 0.5], ["Mn", "4g", 0, 0.3333, 0], ["O", "4i", 0.4132, 0, 0.1627], ["O", "8j", 0.1248, 0.1784, 0.838]], "relaxed_in": "r²SCAN+U (U = 1.7 eV on Mn)", "starting_structure": "a calculated one, made by putting other elements into a structure from the Materials Project or the Crystallography Open Database and relaxing it with the learned potential PET-OMat"}, "values": {"is_altermagnet": false, "largest_spin_moment_within_a_sphere_μB": 2.69}, "ground_state": {"method": "r²SCAN+U", "program": "dft", "energy_above_hull_meV_per_atom": 0, "magnetic_order": "antiferromagnetic"}, "notes_on_the_results": {"notes": ["In the calculated order, spins are parallel out to 5.84 Å, and opposed in all of the Mn–Mn pairs at 6.39 Å and in all at 7.02 Å. The real crystal's pattern can be another.", "It isn't an altermagnet, since a translation takes one spin's atoms to the other's, which makes the two spins' bands the same at every k-point. None of the orders that were searched is one."]}}